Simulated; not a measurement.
{"formula": "Mg3RhIr2Sn3", "space_group": "P-62m", "property": "Bader charges", "method": {"name": "r²SCAN, with Bader's analysis of the density", "program": "our DFT code", "known_error": "In our tests on over 100 crystals, our DFT code's and VASP's mean charges of an element differed by 0.01 e in the median, and by about 0.3 e at most, in perchlorates, where our DFT code's match a calculation with all the electrons."}, "notes": ["A Bader charge is not an oxidation state: in a salt it's usually smaller, and in an alloy it also counts how the atoms share the space.", "Our own script averages the atoms' charges, and gives any maximum of the density on a bond between two like atoms of a non-metal or metalloid to those atoms.", "Electrons between the atoms, as in an electride, count as an atom's unless the density has a maximum there.", "The values leave out spin–orbit coupling."], "structure": {"cell": {"a": 7.52, "c": 3.291}, "sites": [["Mg", "3f", 0.3853, 0, 0], ["Rh", "1a", 0, 0, 0], ["Ir", "2d", "1/3", "2/3", 0.5], ["Sn", "3g", 0.7158, 0, 0.5]], "relaxed_in": "r²SCAN", "starting_structure": "a calculated one from the Alexandria database"}, "values": {"mean_charges_e": {"Mg": 1.61, "Rh": -1.34, "Ir": -1.93, "Sn": 0.12}, "mean_basin_volumes_Å3": {"Mg": 5.7, "Rh": 22.0, "Ir": 29.0, "Sn": 21.4}}, "ground_state": {"method": "r²SCAN", "program": "our DFT code", "energy_above_hull_meV_per_atom": 55, "magnetic_order": "none"}, "run_times": {"this_property": ["Our DFT code, r²SCAN single point with Bader charges (9 atoms, 735 k-points): 35 s on 4 vCPUs (AMD EPYC)."]}}